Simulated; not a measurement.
{"formula": "ZrTe5", "space_group": "Cmcm", "property": "electric field gradients and quadrupole couplings", "method": {"name": "r²SCAN+rVV10", "program": "dft", "known_error": "These runs use's own PAW data, which differ from the ground state's."}, "notes": ["The gradients are for atoms at rest. Vzz is the tensor's principal value of largest size. A coupling is the size of eQVzz/h, for the isotope's tabulated quadrupole moment Q (Stone, IAEA, INDC(NDS)-0833, 2021). A site's number counts its element's sites in the structure's order.", "Spin–orbit coupling is left out, which can move the gradients at and beside Te. In our tests it moved some heavy elements' by next to nothing, and Bi's in Bi₂Se₃ by over half."], "caution": "Some of these results are doubtful; see the notes after them.", "structure": {"cell": {"a": 4.022, "b": 14.792, "c": 13.675}, "sites": [["Zr", "4c", 0, 0.1821, 0.25], ["Te", "4c", 0, 0.8324, 0.25], ["Te", "8f", 0, 0.2888, 0.0656], ["Te", "8f", 0, 0.4319, 0.6493]], "relaxed_in": "r²SCAN+rVV10", "starting_structure": "a calculated one from the Materials Project"}, "values": {"sites": {"Zr": {"Vzz_1e21_V_per_m2": -3.67, "asymmetry": 0.13, "Vzz_axis": "along c", "isotope": "91Zr", "quadrupole_coupling_size_MHz": 15.6, "highest_NQR_line_MHz": 4.66}, "Te1": {"Vzz_1e21_V_per_m2": -24.6, "asymmetry": 0.63}, "Te2": {"Vzz_1e21_V_per_m2": -58.2, "asymmetry": 0.16}, "Te3": {"Vzz_1e21_V_per_m2": 66.9, "asymmetry": 0.09}}}, "ground_state": {"method": "r²SCAN+rVV10", "program": "dft", "energy_above_hull_meV_per_atom": 0, "magnetic_order": "none"}, "notes_on_the_results": {"notes": ["At Te1, Te2 and Te3, a coarser mesh of k-points may change the gradient by up to a quarter, or by 0.04 × 10²¹ V/m² where it is small.", "The remaining notes are on the crystal's structure and ground state.", "The ground state's bands, in r²SCAN+rVV10, touch or overlap only slightly, and that functional can close a real gap."]}, "run_times": {"this_property": ["r²SCAN+rVV10 single point with electric field gradients (12 atoms, 576 k-points): 3.0 min on 4 vCPUs (Intel Xeon).", "r²SCAN+rVV10 single point with electric field gradients on a coarser k-mesh as a check (12 atoms, 240 k-points): 76 s on 4 vCPUs (Intel Xeon).", "Together these used 17 vCPU-minutes."]}}